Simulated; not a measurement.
{"formula": "ScAl", "space_group": "Pm-3m", "property": "relaxed structure and ground state", "method": {"name": "vdW-DF-cx", "program": "VASP 6.6.1", "in_general": "The crystal is relaxed with density functional theory in VASP, a plane-wave PAW code, using vdW-DF-cx, a nonlocal van der Waals functional, with spin. DFT starts from a learned potential's guess (PET-MAD or PET-OMat) where that lies near the starting structure, and from the starting structure too where the guess goes far. A few collinear magnetic orders are tried wherever a moment survives, and the relaxation keeps the starting symmetry unless such an order lowers it. All this is at 0 K, for perfectly ordered crystals, without zero-point energy, spin–orbit coupling or a Hubbard U. VASP gives the energies, forces and stresses, and our own optimiser moves the atoms and the cell, with the stress corrected for the finite cutoff."}, "structure": {"cell": {"a": 3.354}, "sites": [["Sc", "1a", 0, 0, 0], ["Al", "1b", 0.5, 0.5, 0.5]], "relaxed_in": "vdW-DF-cx", "starting_structure": "a calculated one from the Materials Project", "before_relaxation": {"space_group": "Pm-3m", "cell": {"a": 3.37}, "sites": [["Sc", "1a", 0, 0, 0], ["Al", "1b", 0.5, 0.5, 0.5]]}}, "values": {"volume_Å3_per_atom": 18.86, "density_g_per_cm3": 3.17, "formation_energy_eV_per_atom": -0.475, "band_gap_eV": 0.0, "magnetic_order": "none"}, "notes_on_the_results": {"notes": ["Relaxed ScAl: space group Pm-3m, 2 atoms in the primitive cell, 18.86 Å³ per atom, 3.17 g/cm³", "Neighbours: Sc has 8 Al at 2.90 Å and 6 Sc at 3.35 Å. Al has 8 Sc at 2.90 Å [cube]. The shortest Al–Al distance is 3.35 Å.", "Formation energy: −0.475 eV per atom, from hcp Sc (space group P6_3/mmc) and fcc Al (space group Fm-3m).", "Magnetism: no moments. No lower state came from starting with parallel spins.", "Band gap (vdW-DF-cx): none, so it is a metal. The density of states at the Fermi level, averaged over about 0.1 eV, is 0.38 per eV per atom."]}, "run_times": {"this_calculation": ["VASP, vdW-DF-cx single point, 3 runs (2 atoms, light settings): from 14 s (11×11×11 k-mesh) to 31 s (128 k-points, spin-polarised) on 16 vCPUs (AMD EPYC), summing to 62 s.", "The learned potential PET-OMat, finite-difference Hessian to precondition DFT's relaxation, 2 runs (2 atoms): 8 to 9 s each on 4 vCPUs (AMD EPYC).", "VASP, vdW-DF-cx relaxation, 2 runs (2 atoms, 3 steps): 39 s (1,372 k-points) and 45 s (2,916 k-points) on 16 vCPUs (AMD EPYC).", "VASP, vdW-DF-cx single point with band energies (2 atoms, 1,372 k-points, bands at 118 k-points): 20 s on 16 vCPUs (AMD EPYC).", "Together these used 45 vCPU-minutes."]}}